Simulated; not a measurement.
{"formula": "Sc2MgPd", "space_group": "P4/mmm", "property": "orbital make-up of the electronic states", "method": {"name": "r²SCAN, with Löwdin's projections of the states", "program": "our DFT code", "known_error": "In our tests on 61 crystals, our DFT code and VASP agreed within 0.05 eV on a centre and 1 point on a share nine times in ten, but another choice of orbitals often changes a share by 10 to 60% of itself, and typically moves a centre by 0.1 eV, or by 0.3 for an early metal's d and 0.7 for a metal's p."}, "notes": ["Our DFT code projects the states on free atoms' orbitals, made orthogonal by Löwdin's method, and our own script averages over energy, so counts and shares are approximate.", "A shell's centre is the mean energy of the middle 80% of its filled states, over all its element's atoms, and its marks are the means around their 10% and 90% points. Its count includes its share of the bonds, so a formally empty shell has one too.", "Energies are from the Fermi level, and states are counted down to −12 eV, or −17 for Sc 3d. A shell may have gaps between its marks, so its centre is a mean and needn't be a level. Weight in a distant band can pull a mark far out, and the centre too.", "Densities of states are of both spins, and are converged to about 5%, except beside narrow peaks and in dips. Those at the Fermi level are averaged over about 0.1 eV, so beside a steep edge they take in its tail.", "The rest of the states lies in shells that aren't named, such as most elements' outer s, or in no orbital, as between the atoms. Most metals' empty p shells aren't projected on, so their neighbours' counts and shares take in part of that weight.", "The d shell of Sc is wide enough to take in part of the neighbours' states, so its weight in the filled states and at the Fermi level can be too high."], "values": {"filled_shells": {"Sc 3d": {"electrons_per_atom": 1.9, "centre_eV": -1.52, "lower_mark_eV": -3.7, "upper_mark_eV": -0.2}, "Pd 4d": {"electrons_per_atom": 9.3, "centre_eV": -3.35, "lower_mark_eV": -3.9, "upper_mark_eV": -2.5}}, "states_at_the_fermi_level_per_eV_per_atom": 0.73, "mean_states_per_eV_per_atom_in_ranges_from_the_fermi_level": {"−1.5 to 0 eV": 0.64, "−0.3 to 0 eV": 0.68, "0 to 0.3 eV": 0.67, "0 to 1.5 eV": 1.06}, "shares_at_the_fermi_level_percent": {"Sc 3d": 65, "Pd 4d": 5, "the rest": 30}, "states_at_the_fermi_level_per_eV_per_atom_of_its_element": {"Sc 3d": 0.95, "Pd 4d": 0.15}}, "structure": {"cell": {"a": 4.727, "c": 3.539}, "sites": [["Sc", "2e", 0, 0.5, 0.5], ["Mg", "1a", 0, 0, 0], ["Pd", "1c", 0.5, 0.5, 0]], "relaxed_in": "r²SCAN", "starting_structure": "a calculated one from the Alexandria database"}, "ground_state": {"method": "r²SCAN", "program": "our DFT code", "energy_above_hull_meV_per_atom": 82, "magnetic_order": "none"}, "notes_on_the_results": {"notes": ["Within 1.5 eV of the Fermi level the density of states, per eV and atom and averaged over about 0.1 eV, is highest (1.56) at +0.80 eV. Within 1.5 eV of the Fermi level it is lowest (0.37) at +0.35 eV."]}, "run_times": {"this_property": ["Our DFT code, r²SCAN single point with density of states (4 atoms, 640 k-points, 3,724-point k-mesh for the density of states): 12 s on 4 vCPUs (AMD EPYC)."]}}